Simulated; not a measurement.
{"formula": "La4AuGaN", "space_group": "Cmcm", "property": "plasma frequency and Fermi velocity", "method": {"name": "r²SCAN", "program": "The DFT code and BoltzTraP2 26.3.1", "known_error": "In our tests on 28 metals, its plasma frequencies missed the measured ones by 13% in the median and were mostly too high, most of all in the magnets Fe and FeSn, at 1.7 and 2.6 times the measured."}, "notes": ["BoltzTraP2 interpolated the bands from 620 irreducible k-points. The sums over the Fermi surface are at 300 K, without spin–orbit coupling. The plasma frequency is Drude's, unscreened. All electrons are taken to have one mean free path λ, which isn't calculated. Correlations that make electrons heavier are left out."], "values": {"plasma_frequency_eV": 1.92, "rms_fermi_velocity_1e5_m_per_s": 2.04, "resistivity_times_mean_free_path_1e-16_ohm_m2": 30.0, "lowest_plasma_frequency_eV": 0.95, "highest_plasma_frequency_eV": 2.28, "resistivity_times_mean_free_path_along_best_axis_1e-16_ohm_m2": 21.4, "resistivity_times_mean_free_path_along_worst_axis_1e-16_ohm_m2": 107}, "structure": {"cell": {"a": 7.186, "b": 15.12, "c": 7.178}, "sites": [["La", "4c", 0, 0.0703, 0.25], ["La", "4c", 0, 0.4231, 0.25], ["La", "8d", 0.25, 0.25, 0], ["Au", "4c", 0, 0.8797, 0.25], ["Ga", "4c", 0, 0.6244, 0.25], ["N", "4c", 0, 0.2574, 0.25]], "relaxed_in": "r²SCAN", "starting_structure": "a calculated one from the Alexandria database"}, "ground_state": {"method": "r²SCAN", "program": "dft", "energy_above_hull_meV_per_atom": 67, "magnetic_order": "none"}, "notes_on_the_results": {"notes": ["The plasma frequency is 2.28 eV along c, 2.22 along a and 0.95 along b, with a root mean square of 1.92. On their own k-mesh, these sums have 0.94 states per eV and atom at the Fermi level.", "The resistivity times λ is 21.4 × 10⁻¹⁶ Ω m² along c, 22.8 along a and 107 along b, with a harmonic mean of 30.0."]}, "run_times": {"this_property": ["r²SCAN single point with band energies, 7 runs (14 atoms, 128 k-points): from 15 s (bands at 42 k-points) to 57 s (bands at 320 k-points) on 16 vCPUs, summing to 3.9 min.", "BoltzTraP2, band interpolation and Boltzmann transport, 4 runs (14 atoms, 9 bands): from 2 s (42 irreducible k-points) to 4 s (620 irreducible k-points) on 4 vCPUs (Intel Xeon), summing to 11 s.", "Together these used 63 vCPU-minutes."]}}